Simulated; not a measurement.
{"material": "amorphous Hf₀.₅Pr₀.₅O₁.₂₇N₀.₃₂ on GaN", "family": "amorphous insulators on GaN and silicon carbide", "design": {"channel": "GaN", "host": "Hf", "guest": "Pr", "share": 0.5, "nitrogen": 0.2}, "what": "one cell of amorphous Hf₀.₅Pr₀.₅O₁.₂₇N₀.₃₂", "formula": "Hf19Pr19N13O47", "method": "Quenched from the melt with the learned potential PET-MAD, which also gave the vibrations, and relaxed with its cell in r²SCAN (our DFT code). The gap with vibrations is from one snapshot, so its difference from the gap at rest is noisy. A gap is at Γ. It passes over one filled level for every 20 anions, and up to as many empty ones that are spread over fewer than ten atoms. The optical permittivity is from r²SCAN in VASP.", "check_against_measurements": {"summary": "Barriers for holes were compared with 18 photoemission values from three groups, mostly of simple oxides on GaN. A change of insulator within one group's values was 0.63 eV off, against 1.03 eV for predicting no change, but among the metal oxides alone it was hardly better than predicting no change. Barriers for electrons failed the same check (1.6 eV off, no better than no change), and oxynitrides, the interface's own dipole and the other properties are unchecked.", "properties": {"barrier for holes": {"bar": "missed, with an error in a change of 0.63 eV, where 0.5 was allowed and predicting no change gives 1.03", "least_change_taken_as_resolved": "0.65 eV"}}, "failed": {"barrier for electrons": "an error in a change of 1.63 eV, against a bar of 0.50 and 1.60 for predicting no change"}}, "known_limit": "Against 12 measured cases on GaN and SiC, ten of this method's conduction edges were within about 0.8 eV, as often high as low. MgO's was about 3 eV too low, and that of an oxide of Al and Ti 1.5 eV too high. So a change in the barrier for electrons between insulators was no better than predicting none. Where our DFT code holds a lanthanide's 4f shell in the core, it uses pslibrary's PAW files with an added f projector. That projector was set by agreement with VASP, so a repeat in VASP isn't wholly independent.", "caveats": ["The learned potential treated Pr as La. DFT has Pr with its 4f shell in the core, so the edges leave out any 4f levels.", "By our own rule, a cell is partly crystallised if its cations' strongest Bragg peak is over half a perfect crystal's. Glassy ones have 0.15 to 0.4 of it, and some lie between.", "The hybrid's gaps of these glasses can miss those of real films by about 2 eV either way. Silica's is 9.9 eV against a measured 8.9 (Afanas'ev and Stesmans, 2000), and MgO's barriers on GaN are 2.3 eV for holes and 0.1 for electrons, against a measured 1.2 and 2.8 (Supardan and colleagues, 2019)."], "quench_ps": 13.8, "partly_crystallised": false, "density_g_cm3": 7.5, "optical_permittivity_zz": 4.621, "gap_ev": {"r2scan": 3.295, "hse06": 4.077, "dielectric_dependent_pbe0": 4.548, "dielectric_dependent_pbe0_with_vibrations": 4.423}, "cations": {"Hf": {"anions_around": 5.579, "median_bond_angstrom": 2.094}, "Pr": {"anions_around": 6.421, "median_bond_angstrom": 2.465}}, "largest_force_left_ev_angstrom": 0.036, "structure_from_learned_potential": {"lattice_angstrom": [[11.611, 0.0, 0.0], [0.0, 11.611, 0.0], [0.0, 0.0, 11.611]], "sites_fractional": [["O", 0.9888, 0.4502, 0.9563], ["Hf", 0.6746, 0.5734, 0.4811], ["Hf", 0.1795, 0.7271, 0.2749], ["N", 0.6113, 0.4332, 0.2001], ["Hf", 0.749, 0.3974, 0.2938], ["Hf", 0.7563, 0.0095, 0.8323], ["O", 0.4534, 0.1471, 0.9172], ["O", 0.6316, 0.7364, 0.2412], ["Pr", 0.7064, 0.9427, 0.5333], ["O", 0.1949, 0.8557, 0.424], ["O", 0.1474, 0.3483, 0.7841], ["O", 0.9688, 0.2361, 0.9191], ["N", 0.2342, 0.6691, 0.6369], ["N", 0.2008, 0.1538, 0.0598], ["Pr", 0.5657, 0.2854, 0.0617], ["Pr", 0.693, 0.586, 0.0745], ["O", 0.1368, 0.3124, 0.2486], ["O", 0.3562, 0.7421, 0.257], ["O", 0.5027, 0.5771, 0.4594], ["Hf", 0.5161, 0.0003, 0.9912], ["O", 0.3243, 0.2118, 0.6876], ["Pr", 0.2798, 0.7977, 0.7907], ["N", 0.7122, 0.8568, 0.7541], ["O", 0.4789, 0.9282, 0.8355], ["O", 0.4825, 0.6369, 0.0925], ["O", 0.4203, 0.1336, 0.4842], ["O", 0.007, 0.4772, 0.3773], ["O", 0.0184, 0.5261, 0.7143], ["O", 0.4467, 0.69, 0.8051], ["Pr", 0.3934, 0.5372, 0.946], ["N", 0.9255, 0.983, 0.8505], ["Hf", 0.7942, 0.7567, 0.3075], ["O", 0.3392, 0.3624, 0.3372], ["Hf", 0.9619, 0.5806, 0.2455], ["N", 0.2023, 0.3834, 0.553], ["O", 0.652, 0.073, 0.384], ["O", 0.7875, 0.5755, 0.3394], ["Pr", 0.7722, 0.255, 0.5886], ["Hf", 0.29, 0.006, 0.4686], ["O", 0.9791, 0.7962, 0.6331], ["Pr", 0.0539, 0.6454, 0.5286], ["Pr", 0.4179, 0.3386, 0.5438], ["Hf", 0.491, 0.0649, 0.326], ["O", 0.8502, 0.6956, 0.1471], ["Pr", 0.8532, 0.6972, 0.7555], ["Pr", 0.02, 0.9572, 0.3646], ["O", 0.1177, 0.8848, 0.2003], ["Hf", 0.2137, 0.5121, 0.7173], ["O", 0.8462, 0.9154, 0.2644], ["O", 0.7234, 0.7565, 0.4664], ["Pr", 0.7516, 0.0656, 0.1803], ["Pr", 0.0136, 0.985, 0.6653], ["O", 0.4704, 0.1978, 0.2124], ["N", 0.6942, 0.3978, 0.464], ["O", 0.3296, 0.9273, 0.6242], ["N", 0.2249, 0.5943, 0.3826], ["Pr", 0.9792, 0.2907, 0.1162], ["Hf", 0.2324, 0.9891, 0.1207], ["O", 0.1376, 0.93, 0.9767], ["Pr", 0.4756, 0.0896, 0.7019], ["N", 0.1033, 0.6271, 0.1431], ["O", 0.5678, 0.2808, 0.6616], ["Pr", 0.4386, 0.524, 0.267], ["O", 0.5795, 0.4402, 0.948], ["Hf", 0.1743, 0.4255, 0.3851], ["O", 0.8651, 0.4567, 0.1636], ["Hf", 0.0744, 0.5934, 0.971], ["Hf", 0.1532, 0.2357, 0.6399], ["Pr", 0.2835, 0.2498, 0.8976], ["Hf", 0.5876, 0.7774, 0.8473], ["Hf", 0.4918, 0.8005, 0.1643], ["Hf", 0.9664, 0.3691, 0.7977], ["O", 0.9536, 0.0678, 0.0972], ["O", 0.4433, 0.9167, 0.4106], ["N", 0.2176, 0.6024, 0.8759], ["O", 0.9773, 0.2481, 0.6581], ["Hf", 0.2901, 0.2362, 0.2037], ["O", 0.5899, 0.8277, 0.0109], ["N", 0.6783, 0.069, 0.9819], ["Pr", 0.365, 0.7319, 0.495], ["N", 0.284, 0.0686, 0.2834], ["N", 0.9863, 0.7331, 0.3447], ["O", 0.3729, 0.9078, 0.0646], ["O", 0.7024, 0.0877, 0.6873], ["Hf", 0.0455, 0.0807, 0.9344], ["O", 0.3779, 0.4512, 0.7502], ["O", 0.7141, 0.5907, 0.6427], ["O", 0.6909, 0.6395, 0.8778], ["O", 0.3608, 0.356, 0.0693], ["Pr", 0.9631, 0.8519, 0.065], ["O", 0.145, 0.0917, 0.5268], ["O", 0.8105, 0.2442, 0.2364], ["Pr", 0.6156, 0.4574, 0.7577], ["O", 0.7981, 0.3721, 0.7539], ["O", 0.1401, 0.1082, 0.7884], ["O", 0.8859, 0.0119, 0.5109], ["O", 0.9721, 0.7161, 0.9193], ["O", 0.551, 0.9745, 0.1811]]}, "structure_after_r2scan": {"lattice_angstrom": [[11.564, -0.15, -0.228], [-0.15, 11.71, -0.125], [-0.228, -0.125, 11.457]], "sites_fractional": [["O", 0.9987, 0.4394, 0.9567], ["Hf", 0.6803, 0.5766, 0.4804], ["Hf", 0.1821, 0.7257, 0.2771], ["N", 0.6036, 0.4452, 0.2039], ["Hf", 0.7452, 0.4039, 0.2886], ["Hf", 0.7529, 0.0133, 0.8312], ["O", 0.4558, 0.1486, 0.9203], ["O", 0.6377, 0.7467, 0.2486], ["Pr", 0.691, 0.9418, 0.5283], ["O", 0.2098, 0.8545, 0.4199], ["O", 0.149, 0.3432, 0.7807], ["O", 0.9613, 0.2284, 0.91], ["N", 0.2383, 0.6609, 0.6363], ["N", 0.2006, 0.1484, 0.056], ["Pr", 0.5769, 0.2874, 0.0646], ["Pr", 0.6837, 0.5967, 0.0805], ["O", 0.1331, 0.3142, 0.2364], ["O", 0.3605, 0.7368, 0.2666], ["O", 0.507, 0.5848, 0.4607], ["Hf", 0.5116, 0.0016, 0.9973], ["O", 0.3195, 0.2059, 0.6855], ["Pr", 0.2775, 0.79, 0.7936], ["N", 0.6979, 0.8628, 0.7484], ["O", 0.4706, 0.9263, 0.8416], ["O", 0.4776, 0.6424, 0.0984], ["O", 0.4296, 0.1345, 0.4911], ["O", 0.003, 0.4741, 0.3711], ["O", 0.0231, 0.5173, 0.7126], ["O", 0.4466, 0.686, 0.8068], ["Pr", 0.3966, 0.5311, 0.9482], ["N", 0.919, 0.9713, 0.8534], ["Hf", 0.8059, 0.7593, 0.3151], ["O", 0.3374, 0.3629, 0.3402], ["Hf", 0.9608, 0.5813, 0.2396], ["N", 0.1975, 0.377, 0.55], ["O", 0.6606, 0.093, 0.3888], ["O", 0.7896, 0.5796, 0.3371], ["Pr", 0.7585, 0.2541, 0.5834], ["Hf", 0.2989, 0.005, 0.4706], ["O", 0.0015, 0.7938, 0.6443], ["Pr", 0.0546, 0.638, 0.5327], ["Pr", 0.4106, 0.3346, 0.549], ["Hf", 0.4962, 0.0763, 0.3277], ["O", 0.8509, 0.6981, 0.1491], ["Pr", 0.8469, 0.7202, 0.7524], ["Pr", 0.028, 0.9489, 0.3708], ["O", 0.1179, 0.8818, 0.1995], ["Hf", 0.2149, 0.5069, 0.7172], ["O", 0.8561, 0.9123, 0.2565], ["O", 0.7394, 0.7566, 0.4763], ["Pr", 0.7548, 0.0618, 0.1833], ["Pr", 0.0068, 0.9843, 0.6667], ["O", 0.4701, 0.1999, 0.2071], ["N", 0.6974, 0.4027, 0.4599], ["O", 0.3478, 0.9252, 0.6207], ["N", 0.2242, 0.5924, 0.3843], ["Pr", 0.9673, 0.2944, 0.1056], ["Hf", 0.2316, 0.9863, 0.1227], ["O", 0.133, 0.9271, 0.9746], ["Pr", 0.4768, 0.0911, 0.7098], ["N", 0.1008, 0.6278, 0.1406], ["O", 0.5692, 0.2848, 0.666], ["Pr", 0.4322, 0.5275, 0.2696], ["O", 0.5851, 0.4438, 0.9501], ["Hf", 0.171, 0.4242, 0.381], ["O", 0.8574, 0.4617, 0.1533], ["Hf", 0.0731, 0.5909, 0.9664], ["Hf", 0.148, 0.2306, 0.6356], ["Pr", 0.2835, 0.2443, 0.8966], ["Hf", 0.5832, 0.7804, 0.8526], ["Hf", 0.4933, 0.8053, 0.1764], ["Hf", 0.9667, 0.3637, 0.7914], ["O", 0.9534, 0.0752, 0.0997], ["O", 0.4627, 0.9219, 0.4075], ["N", 0.2195, 0.6012, 0.8777], ["O", 0.9707, 0.2417, 0.6484], ["Hf", 0.29, 0.2385, 0.2005], ["O", 0.5854, 0.8293, 0.0199], ["N", 0.6775, 0.0654, 0.9827], ["Pr", 0.368, 0.7325, 0.4984], ["N", 0.2888, 0.0725, 0.2852], ["N", 0.9942, 0.7326, 0.3496], ["O", 0.3713, 0.9064, 0.0731], ["O", 0.695, 0.0876, 0.6834], ["Hf", 0.0447, 0.08, 0.9386], ["O", 0.3803, 0.4466, 0.7497], ["O", 0.7238, 0.5901, 0.6449], ["O", 0.6913, 0.6504, 0.8816], ["O", 0.3571, 0.3598, 0.0674], ["Pr", 0.9597, 0.8516, 0.0617], ["O", 0.1461, 0.078, 0.5247], ["O", 0.7727, 0.2561, 0.1945], ["Pr", 0.6227, 0.4613, 0.7598], ["O", 0.7976, 0.37, 0.752], ["O", 0.1346, 0.1083, 0.7897], ["O", 0.8799, 0.993, 0.5073], ["O", 0.9653, 0.7075, 0.919], ["O", 0.5564, 0.9818, 0.1857]]}, "run_times": ["r²SCAN and HSE06 on the channel's crystal in our DFT code (4 atoms): 11 s on 16 vCPUs (Intel Xeon).", "melt, quench and vibrations of the glass with PET-MAD, 6 runs (98 atoms): 1,657 to 2,570 s each on 4 vCPUs (AMD EPYC).", "r²SCAN relaxation of the glass in our DFT code, 6 runs (98 atoms): 226 to 1,152 s each on 16 vCPUs (Intel Xeon).", "levels of the glass in our DFT code, once with HSE06 and twice with dielectric-dependent PBE0, 6 runs (98 atoms): 618 to 1,307 s each on 16 vCPUs (Intel Xeon).", "melt and quench of the insulator on the channel with PET-MAD, 10 runs (280 atoms): 1,092 to 2,115 s each on 16 vCPUs (AMD EPYC).", "r²SCAN relaxation of the stack in our DFT code, 10 runs (370 atoms): 598 to 1,715 s each on 16 vCPUs (Intel Xeon)."]}